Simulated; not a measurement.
{"material": "amorphous Al₀.₅Si₀.₅O₁.₂₇N₀.₃₂ on GaN", "family": "amorphous insulators on GaN and silicon carbide", "design": {"channel": "GaN", "host": "Al", "guest": "Si", "share": 0.5, "nitrogen": 0.2}, "what": "one periodic stack of amorphous Al₀.₅Si₀.₅O₁.₂₇N₀.₃₂ and GaN(0001), with two interfaces", "formula": "Al25Ga120H18N137O71Si25", "method": "Quenched from the melt with the learned potential PET-MAD, and partly relaxed in r²SCAN with the channel's inner planes held. The barriers use this stack's line-up, HSE06 edges for the channel, and dielectric-dependent PBE0 edges for the vibrating glass. The channel is two mirrored halves, whose backs are capped with hydrogen and face each other across a gap.", "check_against_measurements": {"summary": "Barriers for holes were compared with 18 photoemission values from three groups, mostly of simple oxides on GaN. A change of insulator within one group's values was 0.63 eV off, against 1.03 eV for predicting no change, but among the metal oxides alone it was hardly better than predicting no change. Barriers for electrons failed the same check (1.6 eV off, no better than no change), and oxynitrides, the interface's own dipole and the other properties are unchecked.", "properties": {"barrier for holes": {"bar": "missed, with an error in a change of 0.63 eV, where 0.5 was allowed and predicting no change gives 1.03", "least_change_taken_as_resolved": "0.65 eV"}}, "failed": {"barrier for electrons": "an error in a change of 1.63 eV, against a bar of 0.50 and 1.60 for predicting no change"}}, "known_limit": "Against 12 measured cases on GaN and SiC, ten of this method's conduction edges were within about 0.8 eV, as often high as low. MgO's was about 3 eV too low, and that of an oxide of Al and Ti 1.5 eV too high. So a change in the barrier for electrons between insulators was no better than predicting none.", "caveats": ["By our own rule, a cell is partly crystallised if its cations' strongest Bragg peak is over half a perfect crystal's. Glassy ones have 0.15 to 0.4 of it, and some lie between.", "The hybrid's gaps of these glasses can miss those of real films by about 2 eV either way. Silica's is 9.9 eV against a measured 8.9 (Afanas'ev and Stesmans, 2000), and MgO's barriers on GaN are 2.3 eV for holes and 0.1 for electrons, against a measured 1.2 and 2.8 (Supardan and colleagues, 2019)."], "against_photoemission": "This very pair wasn't compared. In the check's Al₂O₃ on GaN, the insulator's conduction edge over the channel's valence edge is 0.13 eV above the median of 3 series of measurements (whose values span 0.8 eV), and the barrier for holes is within 0.1 eV of the median of 2 series of measurements (whose values span 0.8 eV). In the check's Al₀.₆₄Ti₀.₃₆O₁.₆₈ on GaN, the insulator's conduction edge over the channel's valence edge is 1.55 eV above one group's measured value, and the barrier for holes is 0.66 eV above one group's measured value. In the check's SiO₂ on GaN, the barrier for holes is within 0.1 eV of the median of 2 series of measurements (whose values span 1.2 eV). Nitrogen moves the valence edge, and this design may miss by another amount.", "quench_ps": 13.8, "partly_crystallised": false, "strongest_bragg_peak_of_the_cations": 0.179, "barriers_ev": {"electrons": 3.372, "holes": 0.366}, "r2scan_gap_at_one_k_point_ev": 1.042, "largest_force_left_ev_angstrom": 0.105, "structure_from_learned_potential": {"lattice_angstrom": [[9.567, 5.524, 0.0], [-9.567, 5.524, 0.0], [0.0, 0.0, 47.009]], "sites_fractional": [["Ga", 0.0041, 0.5078, 0.5937], ["Ga", 0.1799, 0.8289, 0.5947], ["Ga", 0.9965, 0.9974, 0.597], ["Ga", 0.1657, 0.3334, 0.602], ["Ga", 0.3377, 0.6818, 0.5955], ["Ga", 0.3321, 0.1715, 0.5981], ["Ga", 0.5054, 0.505, 0.5914], ["Ga", 0.6668, 0.8406, 0.5958], ["Ga", 0.5071, 0.0127, 0.598], ["Ga", 0.6799, 0.3426, 0.5975], ["Ga", 0.8352, 0.6663, 0.596], ["Ga", 0.8364, 0.1678, 0.5962], ["N", 0.1709, 0.666, 0.5789], ["N", 0.3377, 0.008, 0.5844], ["N", 0.1642, 0.1685, 0.5844], ["N", 0.3353, 0.5052, 0.5861], ["N", 0.5064, 0.8453, 0.5821], ["N", 0.5067, 0.3369, 0.5847], ["N", 0.6695, 0.6749, 0.5831], ["N", 0.834, 0.0024, 0.5817], ["N", 0.6727, 0.1747, 0.5832], ["N", 0.8347, 0.5017, 0.5805], ["N", 0.008, 0.8336, 0.5848], ["N", 0.0043, 0.3364, 0.5847], ["Ga", 0.1667, 0.6666, 0.5392], ["Ga", 0.3345, 0.0013, 0.5419], ["Ga", 0.1659, 0.1671, 0.5425], ["Ga", 0.3311, 0.5002, 0.542], ["Ga", 0.5009, 0.8352, 0.5412], ["Ga", 0.5014, 0.3323, 0.5415], ["Ga", 0.6684, 0.6692, 0.5408], ["Ga", 0.8334, 0.0005, 0.5409], ["Ga", 0.6676, 0.1676, 0.5417], ["Ga", 0.8331, 0.4995, 0.5404], ["Ga", 0.0012, 0.8334, 0.5421], ["Ga", 0.001, 0.3335, 0.5423], ["N", 0.0, 0.5, 0.528], ["N", 0.1667, 0.8333, 0.528], ["N", 0.0, 0.0, 0.528], ["N", 0.1667, 0.3333, 0.528], ["N", 0.3333, 0.6667, 0.528], ["N", 0.3333, 0.1667, 0.528], ["N", 0.5, 0.5, 0.528], ["N", 0.6667, 0.8333, 0.528], ["N", 0.5, 0.0, 0.528], ["N", 0.6667, 0.3333, 0.528], ["N", 0.8333, 0.6667, 0.528], ["N", 0.8333, 0.1667, 0.528], ["Ga", 0.0, 0.5, 0.4864], ["Ga", 0.1667, 0.8333, 0.4864], ["Ga", 0.0, 0.0, 0.4864], ["Ga", 0.1667, 0.3333, 0.4864], ["Ga", 0.3333, 0.6667, 0.4864], ["Ga", 0.3333, 0.1667, 0.4864], ["Ga", 0.5, 0.5, 0.4864], ["Ga", 0.6667, 0.8333, 0.4864], ["Ga", 0.5, 0.0, 0.4864], ["Ga", 0.6667, 0.3333, 0.4864], ["Ga", 0.8333, 0.6667, 0.4864], ["Ga", 0.8333, 0.1667, 0.4864], ["N", 0.1667, 0.6667, 0.4727], ["N", 0.3333, 1.0, 0.4727], ["N", 0.1667, 0.1667, 0.4727], ["N", 0.3333, 0.5, 0.4727], ["N", 0.5, 0.8333, 0.4727], ["N", 0.5, 0.3333, 0.4727], ["N", 0.6667, 0.6667, 0.4727], ["N", 0.8333, 1.0, 0.4727], ["N", 0.6667, 0.1667, 0.4727], ["N", 0.8333, 0.5, 0.4727], ["N", 0.0, 0.8333, 0.4727], ["N", 1.0, 0.3333, 0.4727], ["Ga", 0.1667, 0.6667, 0.4311], ["Ga", 0.3333, 1.0, 0.4311], ["Ga", 0.1667, 0.1667, 0.4311], ["Ga", 0.3333, 0.5, 0.4311], ["Ga", 0.5, 0.8333, 0.4311], ["Ga", 0.5, 0.3333, 0.4311], ["Ga", 0.6667, 0.6667, 0.4311], ["Ga", 0.8333, 1.0, 0.4311], ["Ga", 0.6667, 0.1667, 0.4311], ["Ga", 0.8333, 0.5, 0.4311], ["Ga", 0.0, 0.8333, 0.4311], ["Ga", 1.0, 0.3333, 0.4311], ["N", 0.0, 0.5, 0.4175], ["N", 0.1667, 0.8333, 0.4175], ["N", 0.0, 0.0, 0.4175], ["N", 0.1667, 0.3333, 0.4175], ["N", 0.3333, 0.6667, 0.4175], ["N", 0.3333, 0.1667, 0.4175], ["N", 0.5, 0.5, 0.4175], ["N", 0.6667, 0.8333, 0.4175], ["N", 0.5, 0.0, 0.4175], ["N", 0.6667, 0.3333, 0.4175], ["N", 0.8333, 0.6667, 0.4175], ["N", 0.8333, 0.1667, 0.4175], ["Ga", 0.0, 0.5, 0.3759], ["Ga", 0.1667, 0.8333, 0.3759], ["Ga", 0.0, 0.0, 0.3759], ["Ga", 0.1667, 0.3333, 0.3759], ["Ga", 0.3333, 0.6667, 0.3759], ["Ga", 0.3333, 0.1667, 0.3759], ["Ga", 0.5, 0.5, 0.3759], ["Ga", 0.6667, 0.8333, 0.3759], ["Ga", 0.5, 0.0, 0.3759], ["Ga", 0.6667, 0.3333, 0.3759], ["Ga", 0.8333, 0.6667, 0.3759], ["Ga", 0.8333, 0.1667, 0.3759], ["N", 0.1667, 0.6667, 0.3622], ["N", 0.3333, 1.0, 0.3622], ["N", 0.1667, 0.1667, 0.3622], ["N", 0.3333, 0.5, 0.3622], ["N", 0.5, 0.8333, 0.3622], ["N", 0.5, 0.3333, 0.3622], ["N", 0.6667, 0.6667, 0.3622], ["N", 0.8333, 1.0, 0.3622], ["N", 0.6667, 0.1667, 0.3622], ["N", 0.8333, 0.5, 0.3622], ["N", 0.0, 0.8333, 0.3622], ["N", 1.0, 0.3333, 0.3622], ["H", 0.3333, 1.0, 0.3405], ["H", 0.1667, 0.1667, 0.3405], ["H", 0.3333, 0.5, 0.3405], ["H", 0.5, 0.8333, 0.3405], ["H", 0.6667, 0.6667, 0.3405], ["H", 0.6667, 0.1667, 0.3405], ["H", 0.8333, 0.5, 0.3405], ["H", 0.0, 0.8333, 0.3405], ["H", 1.0, 0.3333, 0.3405], ["Ga", 0.0027, 0.5002, 1.0], ["Ga", 0.1682, 0.831, 0.0004], ["Ga", 0.0096, 0.0091, 0.9943], ["Ga", 0.1625, 0.3338, 0.0023], ["Ga", 0.333, 0.668, 0.0017], ["Ga", 0.3331, 0.1642, 0.0039], ["Ga", 0.4996, 0.4984, 0.999], ["Ga", 0.6705, 0.8342, 0.0062], ["Ga", 0.4976, 0.9987, 0.0008], ["Ga", 0.664, 0.3336, 0.0022], ["Ga", 0.8385, 0.6642, 0.9953], ["Ga", 0.824, 0.1593, 0.9975], ["N", 0.1664, 0.6649, 0.0154], ["N", 0.3326, 0.995, 0.016], ["N", 0.1661, 0.1686, 0.0144], ["N", 0.3353, 0.501, 0.013], ["N", 0.5044, 0.8348, 0.0148], ["N", 0.4988, 0.3364, 0.0151], ["N", 0.6697, 0.6649, 0.0118], ["N", 0.8398, 0.0014, 0.012], ["N", 0.6642, 0.1659, 0.0135], ["N", 0.8345, 0.4995, 0.0134], ["N", 0.9988, 0.8357, 0.0108], ["N", 0.9902, 0.3267, 0.0132], ["Ga", 0.1661, 0.6667, 0.0559], ["Ga", 0.333, 0.9984, 0.0563], ["Ga", 0.1656, 0.166, 0.0554], ["Ga", 0.3341, 0.5001, 0.0553], ["Ga", 0.4996, 0.8339, 0.0563], ["Ga", 0.4999, 0.3339, 0.056], ["Ga", 0.6678, 0.6647, 0.055], ["Ga", 0.8373, 0.0027, 0.0549], ["Ga", 0.6668, 0.1665, 0.0552], ["Ga", 0.8343, 0.5008, 0.0549], ["Ga", 0.9994, 0.8341, 0.0534], ["Ga", 0.9976, 0.3327, 0.055], ["N", 0.0, 0.5, 0.0689], ["N", 0.1667, 0.8333, 0.0689], ["N", 0.0, 0.0, 0.0689], ["N", 0.1667, 0.3333, 0.0689], ["N", 0.3333, 0.6667, 0.0689], ["N", 0.3333, 0.1667, 0.0689], ["N", 0.5, 0.5, 0.0689], ["N", 0.6667, 0.8333, 0.0689], ["N", 0.5, 0.0, 0.0689], ["N", 0.6667, 0.3333, 0.0689], ["N", 0.8333, 0.6667, 0.0689], ["N", 0.8333, 0.1667, 0.0689], ["Ga", 0.0, 0.5, 0.1105], ["Ga", 0.1667, 0.8333, 0.1105], ["Ga", 0.0, 0.0, 0.1105], ["Ga", 0.1667, 0.3333, 0.1105], ["Ga", 0.3333, 0.6667, 0.1105], ["Ga", 0.3333, 0.1667, 0.1105], ["Ga", 0.5, 0.5, 0.1105], ["Ga", 0.6667, 0.8333, 0.1105], ["Ga", 0.5, 0.0, 0.1105], ["Ga", 0.6667, 0.3333, 0.1105], ["Ga", 0.8333, 0.6667, 0.1105], ["Ga", 0.8333, 0.1667, 0.1105], ["N", 0.1667, 0.6667, 0.1241], ["N", 0.3333, 1.0, 0.1241], ["N", 0.1667, 0.1667, 0.1241], ["N", 0.3333, 0.5, 0.1241], ["N", 0.5, 0.8333, 0.1241], ["N", 0.5, 0.3333, 0.1241], ["N", 0.6667, 0.6667, 0.1241], ["N", 0.8333, 1.0, 0.1241], ["N", 0.6667, 0.1667, 0.1241], ["N", 0.8333, 0.5, 0.1241], ["N", 0.0, 0.8333, 0.1241], ["N", 1.0, 0.3333, 0.1241], ["Ga", 0.1667, 0.6667, 0.1657], ["Ga", 0.3333, 1.0, 0.1657], ["Ga", 0.1667, 0.1667, 0.1657], ["Ga", 0.3333, 0.5, 0.1657], ["Ga", 0.5, 0.8333, 0.1657], ["Ga", 0.5, 0.3333, 0.1657], ["Ga", 0.6667, 0.6667, 0.1657], ["Ga", 0.8333, 1.0, 0.1657], ["Ga", 0.6667, 0.1667, 0.1657], ["Ga", 0.8333, 0.5, 0.1657], ["Ga", 0.0, 0.8333, 0.1657], ["Ga", 1.0, 0.3333, 0.1657], ["N", 0.0, 0.5, 0.1794], ["N", 0.1667, 0.8333, 0.1794], ["N", 0.0, 0.0, 0.1794], ["N", 0.1667, 0.3333, 0.1794], ["N", 0.3333, 0.6667, 0.1794], ["N", 0.3333, 0.1667, 0.1794], ["N", 0.5, 0.5, 0.1794], ["N", 0.6667, 0.8333, 0.1794], ["N", 0.5, 0.0, 0.1794], ["N", 0.6667, 0.3333, 0.1794], ["N", 0.8333, 0.6667, 0.1794], ["N", 0.8333, 0.1667, 0.1794], ["Ga", 0.0, 0.5, 0.221], ["Ga", 0.1667, 0.8333, 0.221], ["Ga", 0.0, 0.0, 0.221], ["Ga", 0.1667, 0.3333, 0.221], ["Ga", 0.3333, 0.6667, 0.221], ["Ga", 0.3333, 0.1667, 0.221], ["Ga", 0.5, 0.5, 0.221], ["Ga", 0.6667, 0.8333, 0.221], ["Ga", 0.5, 0.0, 0.221], ["Ga", 0.6667, 0.3333, 0.221], ["Ga", 0.8333, 0.6667, 0.221], ["Ga", 0.8333, 0.1667, 0.221], ["N", 0.1667, 0.6667, 0.2346], ["N", 0.3333, 1.0, 0.2346], ["N", 0.1667, 0.1667, 0.2346], ["N", 0.3333, 0.5, 0.2346], ["N", 0.5, 0.8333, 0.2346], ["N", 0.5, 0.3333, 0.2346], ["N", 0.6667, 0.6667, 0.2346], ["N", 0.8333, 1.0, 0.2346], ["N", 0.6667, 0.1667, 0.2346], ["N", 0.8333, 0.5, 0.2346], ["N", 0.0, 0.8333, 0.2346], ["N", 1.0, 0.3333, 0.2346], ["H", 0.3333, 1.0, 0.2563], ["H", 0.1667, 0.1667, 0.2563], ["H", 0.3333, 0.5, 0.2563], ["H", 0.5, 0.8333, 0.2563], ["H", 0.6667, 0.6667, 0.2563], ["H", 0.6667, 0.1667, 0.2563], ["H", 0.8333, 0.5, 0.2563], ["H", 0.0, 0.8333, 0.2563], ["H", 1.0, 0.3333, 0.2563], ["N", 0.1801, 0.8266, 0.9599], ["O", 0.4242, 0.3656, 0.726], ["Al", 0.9875, 0.3713, 0.7174], ["Al", 0.3255, 0.4356, 0.7086], ["O", 0.3826, 0.3376, 0.8186], ["Al", 0.2299, 0.2216, 0.7951], ["Si", 0.1682, 0.668, 0.7398], ["O", 0.757, 0.1657, 0.8229], ["O", 0.8587, 0.9608, 0.8278], ["Si", 0.0293, 0.7176, 0.6913], ["Si", 0.8109, 0.9806, 0.6484], ["Si", 0.9773, 0.4866, 0.8777], ["O", 0.1486, 0.7855, 0.6661], ["Al", 0.4871, 0.8795, 0.65], ["N", 0.6306, 0.4297, 0.9122], ["Si", 0.6622, 0.7068, 0.738], ["Al", 0.0973, 0.4473, 0.935], ["O", 0.295, 0.0828, 0.7242], ["O", 0.0372, 0.2621, 0.9182], ["O", 0.465, 0.1405, 0.8176], ["O", 0.6353, 0.7879, 0.8658], ["O", 0.3964, 0.3984, 0.6755], ["O", 0.3334, 0.8136, 0.9154], ["N", 0.321, 0.7777, 0.628], ["O", 0.1513, 0.3728, 0.7002], ["O", 0.7705, 0.0964, 0.9602], ["Si", 0.1288, 0.2209, 0.9409], ["Si", 0.1719, 0.6757, 0.6473], ["O", 0.0365, 0.5025, 0.7974], ["O", 0.6064, 0.8561, 0.8077], ["Al", 0.525, 0.7781, 0.8919], ["Si", 0.6378, 0.0363, 0.9388], ["O", 0.6343, 0.8516, 0.7256], ["O", 0.9257, 0.1816, 0.7283], ["O", 0.3375, 0.2032, 0.6359], ["O", 0.6458, 0.8628, 0.6364], ["O", 0.349, 0.7001, 0.9637], ["Al", 0.6974, 0.8039, 0.8331], ["Si", 0.4355, 0.1038, 0.8509], ["O", 0.2878, 0.2912, 0.929], ["O", 0.0642, 0.1339, 0.8641], ["O", 0.4669, 0.8497, 0.6855], ["O", 0.3686, 0.2225, 0.7729], ["O", 0.8193, 0.9839, 0.6817], ["O", 0.1324, 0.5033, 0.7458], ["N", 0.8096, 0.3749, 0.87], ["Al", 0.0036, 0.2353, 0.8797], ["O", 0.8064, 0.6672, 0.8827], ["O", 0.1279, 0.07, 0.8142], ["O", 0.1706, 0.1413, 0.6821], ["N", 0.0714, 0.818, 0.9095], ["O", 0.5299, 0.6431, 0.7588], ["Si", 0.6419, 0.5543, 0.8884], ["O", 0.6489, 0.4452, 0.7876], ["N", 0.6846, 0.1428, 0.6953], ["O", 0.8245, 0.1407, 0.8751], ["O", 0.3329, 0.0604, 0.919], ["Al", 0.7622, 0.03, 0.8061], ["Si", 0.0211, 0.016, 0.8405], ["O", 0.6111, 0.9097, 0.9182], ["N", 0.122, 0.276, 0.7754], ["O", 0.4069, 0.611, 0.7085], ["O", 0.3235, 0.5716, 0.7976], ["O", 0.2713, 0.523, 0.918], ["O", 0.7512, 0.3509, 0.6372], ["N", 0.7967, 0.7207, 0.7593], ["Si", 0.667, 0.4802, 0.9469], ["O", 0.8433, 0.0526, 0.7742], ["N", 0.5815, 0.1465, 0.8682], ["O", 0.5279, 0.5049, 0.9579], ["O", 0.2029, 0.5615, 0.662], ["Si", 0.6836, 0.2753, 0.714], ["Si", 0.7483, 0.204, 0.8558], ["Si", 0.2643, 0.2549, 0.6587], ["Si", 0.0486, 0.6539, 0.7956], ["O", 0.0382, 0.5262, 0.9616], ["O", 0.0058, 0.5244, 0.9128], ["Al", 0.1284, 0.027, 0.7107], ["Si", 0.9764, 0.7608, 0.8791], ["Si", 0.8542, 0.5255, 0.646], ["O", 0.7627, 0.5856, 0.6305], ["O", 0.3468, 0.6976, 0.8682], ["N", 0.162, 0.3156, 0.6423], ["N", 0.8282, 0.6144, 0.9559], ["Al", 0.559, 0.4521, 0.6968], ["O", 0.1795, 0.7565, 0.8159], ["O", 0.5705, 0.4674, 0.8592], ["O", 0.3368, 0.1327, 0.9666], ["O", 0.5363, 0.6067, 0.9043], ["O", 0.8996, 0.65, 0.8043], ["N", 0.0643, 0.0581, 0.955], ["O", 0.0886, 0.6292, 0.709], ["Al", 0.1871, 0.9958, 0.9446], ["O", 0.5627, 0.2314, 0.7394], ["O", 0.63, 0.1718, 0.9244], ["Al", 0.2369, 0.7519, 0.8489], ["Si", 0.4097, 0.2179, 0.7394], ["O", 0.8849, 0.5892, 0.6776], ["Al", 0.1566, 0.459, 0.7828], ["O", 0.3126, 0.9335, 0.8617], ["Al", 0.6604, 0.2921, 0.8948], ["O", 0.6562, 0.6591, 0.8109], ["O", 0.9497, 0.3486, 0.6761], ["Al", 0.9803, 0.806, 0.7474], ["N", 0.0786, 0.422, 0.8683], ["Al", 0.4999, 0.6787, 0.7928], ["Al", 0.4758, 0.1501, 0.9451], ["O", 0.3694, 0.197, 0.8639], ["Al", 0.2628, 0.9081, 0.899], ["O", 0.9215, 0.9497, 0.6328], ["Al", 0.011, 0.662, 0.9393], ["O", 0.6348, 0.3538, 0.6906], ["O", 0.0379, 0.0292, 0.7444], ["N", 0.018, 0.8382, 0.7095], ["N", 0.0139, 0.5812, 0.6299], ["O", 0.8224, 0.1313, 0.6365], ["Si", 0.4042, 0.3513, 0.8536], ["O", 0.6525, 0.6209, 0.7095], ["O", 0.0427, 0.6565, 0.8654], ["Si", 0.4566, 0.77, 0.7145], ["N", 0.4841, 0.9866, 0.9599], ["Si", 0.9884, 0.139, 0.7573], ["Si", 0.1081, 0.3935, 0.667], ["Si", 0.7503, 0.6133, 0.7897], ["Al", 0.7178, 0.1927, 0.6574], ["Al", 0.2568, 0.5177, 0.8788], ["O", 0.8358, 0.3732, 0.7278], ["O", 0.0086, 0.8744, 0.8546], ["O", 0.5533, 0.0537, 0.6375], ["Al", 0.3997, 0.472, 0.9271], ["N", 0.0845, 0.7261, 0.7617], ["O", 0.3211, 0.4092, 0.8704], ["O", 0.6189, 0.3264, 0.9631], ["Si", 0.3347, 0.8263, 0.9498], ["Al", 0.7624, 0.0441, 0.7099], ["O", 0.1397, 0.3451, 0.9634], ["O", 0.3404, 0.7715, 0.7363], ["Al", 0.5055, 0.2941, 0.7993]]}, "structure_after_r2scan": {"lattice_angstrom": [[9.567, 5.524, 0.0], [-9.567, 5.524, 0.0], [0.0, 0.0, 47.009]], "sites_fractional": [["Ga", 0.0025, 0.5068, 0.5938], ["Ga", 0.1791, 0.8258, 0.5959], ["Ga", 0.9949, 0.9945, 0.5974], ["Ga", 0.1641, 0.3295, 0.6022], ["Ga", 0.336, 0.6796, 0.596], ["Ga", 0.3303, 0.1675, 0.5986], ["Ga", 0.5054, 0.5033, 0.5924], ["Ga", 0.6646, 0.8382, 0.596], ["Ga", 0.5072, 0.0112, 0.5984], ["Ga", 0.6788, 0.3392, 0.5981], ["Ga", 0.8339, 0.665, 0.5961], ["Ga", 0.8344, 0.1645, 0.5963], ["N", 0.17, 0.6643, 0.5789], ["N", 0.3366, 0.0049, 0.5845], ["N", 0.163, 0.1658, 0.5845], ["N", 0.3346, 0.5029, 0.5863], ["N", 0.5044, 0.8425, 0.5821], ["N", 0.5049, 0.3342, 0.5851], ["N", 0.6685, 0.6733, 0.583], ["N", 0.8328, 0.9998, 0.5818], ["N", 0.6727, 0.1731, 0.583], ["N", 0.8326, 0.4998, 0.5805], ["N", 0.0071, 0.8317, 0.5849], ["N", 0.0028, 0.3344, 0.585], ["Ga", 0.1667, 0.6666, 0.5395], ["Ga", 0.3342, 0.0007, 0.5423], ["Ga", 0.1656, 0.1667, 0.5428], ["Ga", 0.3312, 0.5001, 0.5425], ["Ga", 0.5007, 0.8351, 0.5414], ["Ga", 0.5012, 0.3319, 0.542], ["Ga", 0.6681, 0.669, 0.5411], ["Ga", 0.8332, 0.0002, 0.5412], ["Ga", 0.6675, 0.1675, 0.5419], ["Ga", 0.8328, 0.4993, 0.5406], ["Ga", 0.0015, 0.8333, 0.5424], ["Ga", 0.0008, 0.3332, 0.5426], ["N", 0.0, 0.5, 0.528], ["N", 0.1667, 0.8333, 0.528], ["N", 0.0, 0.0, 0.528], ["N", 0.1667, 0.3333, 0.528], ["N", 0.3333, 0.6667, 0.528], ["N", 0.3333, 0.1667, 0.528], ["N", 0.5, 0.5, 0.528], ["N", 0.6667, 0.8333, 0.528], ["N", 0.5, 0.0, 0.528], ["N", 0.6667, 0.3333, 0.528], ["N", 0.8333, 0.6667, 0.528], ["N", 0.8333, 0.1667, 0.528], ["Ga", 0.0, 0.5, 0.4864], ["Ga", 0.1667, 0.8333, 0.4864], ["Ga", 0.0, 0.0, 0.4864], ["Ga", 0.1667, 0.3333, 0.4864], ["Ga", 0.3333, 0.6667, 0.4864], ["Ga", 0.3333, 0.1667, 0.4864], ["Ga", 0.5, 0.5, 0.4864], ["Ga", 0.6667, 0.8333, 0.4864], ["Ga", 0.5, 0.0, 0.4864], ["Ga", 0.6667, 0.3333, 0.4864], ["Ga", 0.8333, 0.6667, 0.4864], ["Ga", 0.8333, 0.1667, 0.4864], ["N", 0.1667, 0.6667, 0.4727], ["N", 0.3333, 1.0, 0.4727], ["N", 0.1667, 0.1667, 0.4727], ["N", 0.3333, 0.5, 0.4727], ["N", 0.5, 0.8333, 0.4727], ["N", 0.5, 0.3333, 0.4727], ["N", 0.6667, 0.6667, 0.4727], ["N", 0.8333, 1.0, 0.4727], ["N", 0.6667, 0.1667, 0.4727], ["N", 0.8333, 0.5, 0.4727], ["N", 0.0, 0.8333, 0.4727], ["N", 1.0, 0.3333, 0.4727], ["Ga", 0.1667, 0.6667, 0.4311], ["Ga", 0.3333, 1.0, 0.4311], ["Ga", 0.1667, 0.1667, 0.4311], ["Ga", 0.3333, 0.5, 0.4311], ["Ga", 0.5, 0.8333, 0.4311], ["Ga", 0.5, 0.3333, 0.4311], ["Ga", 0.6667, 0.6667, 0.4311], ["Ga", 0.8333, 1.0, 0.4311], ["Ga", 0.6667, 0.1667, 0.4311], ["Ga", 0.8333, 0.5, 0.4311], ["Ga", 0.0, 0.8333, 0.4311], ["Ga", 1.0, 0.3333, 0.4311], ["N", 0.0, 0.5, 0.4175], ["N", 0.1667, 0.8333, 0.4175], ["N", 0.0, 0.0, 0.4175], ["N", 0.1667, 0.3333, 0.4175], ["N", 0.3333, 0.6667, 0.4175], ["N", 0.3333, 0.1667, 0.4175], ["N", 0.5, 0.5, 0.4175], ["N", 0.6667, 0.8333, 0.4175], ["N", 0.5, 0.0, 0.4175], ["N", 0.6667, 0.3333, 0.4175], ["N", 0.8333, 0.6667, 0.4175], ["N", 0.8333, 0.1667, 0.4175], ["Ga", 0.0, 0.5, 0.3759], ["Ga", 0.1667, 0.8333, 0.3759], ["Ga", 0.0, 0.0, 0.3759], ["Ga", 0.1667, 0.3333, 0.3759], ["Ga", 0.3333, 0.6667, 0.3759], ["Ga", 0.3333, 0.1667, 0.3759], ["Ga", 0.5, 0.5, 0.3759], ["Ga", 0.6667, 0.8333, 0.3759], ["Ga", 0.5, 0.0, 0.3759], ["Ga", 0.6667, 0.3333, 0.3759], ["Ga", 0.8333, 0.6667, 0.3759], ["Ga", 0.8333, 0.1667, 0.3759], ["N", 0.1667, 0.6667, 0.3622], ["N", 0.3333, 1.0, 0.3622], ["N", 0.1667, 0.1667, 0.3622], ["N", 0.3333, 0.5, 0.3622], ["N", 0.5, 0.8333, 0.3622], ["N", 0.5, 0.3333, 0.3622], ["N", 0.6667, 0.6667, 0.3622], ["N", 0.8333, 1.0, 0.3622], ["N", 0.6667, 0.1667, 0.3622], ["N", 0.8333, 0.5, 0.3622], ["N", 0.0, 0.8333, 0.3622], ["N", 1.0, 0.3333, 0.3622], ["H", 0.3333, 1.0, 0.3405], ["H", 0.1667, 0.1667, 0.3405], ["H", 0.3333, 0.5, 0.3405], ["H", 0.5, 0.8333, 0.3405], ["H", 0.6667, 0.6667, 0.3405], ["H", 0.6667, 0.1667, 0.3405], ["H", 0.8333, 0.5, 0.3405], ["H", 0.0, 0.8333, 0.3405], ["H", 1.0, 0.3333, 0.3405], ["Ga", 0.0002, 0.4982, 0.9999], ["Ga", 0.165, 0.8289, 0.0005], ["Ga", 0.0069, 0.0069, 0.9946], ["Ga", 0.1591, 0.3316, 0.002], ["Ga", 0.3304, 0.6666, 0.0017], ["Ga", 0.3308, 0.1627, 0.0036], ["Ga", 0.4963, 0.4962, 0.999], ["Ga", 0.6682, 0.833, 0.0057], ["Ga", 0.4944, 0.9965, 0.0004], ["Ga", 0.6618, 0.3317, 0.0019], ["Ga", 0.8341, 0.6609, 0.9953], ["Ga", 0.8205, 0.1561, 0.9972], ["N", 0.164, 0.663, 0.0154], ["N", 0.3303, 0.9935, 0.016], ["N", 0.1644, 0.1677, 0.0143], ["N", 0.3321, 0.499, 0.0129], ["N", 0.5021, 0.8334, 0.0147], ["N", 0.4967, 0.3347, 0.0151], ["N", 0.6665, 0.6632, 0.0119], ["N", 0.8378, 0.9999, 0.0123], ["N", 0.6616, 0.1639, 0.0134], ["N", 0.8321, 0.4974, 0.0135], ["N", 0.9954, 0.8333, 0.011], ["N", 0.9873, 0.3247, 0.0133], ["Ga", 0.1658, 0.6665, 0.0558], ["Ga", 0.3327, 0.9983, 0.0561], ["Ga", 0.1655, 0.166, 0.0553], ["Ga", 0.3336, 0.4997, 0.055], ["Ga", 0.4994, 0.8339, 0.0561], ["Ga", 0.4995, 0.3336, 0.0559], ["Ga", 0.6675, 0.6646, 0.0548], ["Ga", 0.8369, 0.0024, 0.0547], ["Ga", 0.6664, 0.1664, 0.0549], ["Ga", 0.834, 0.5004, 0.0547], ["Ga", 0.9988, 0.8337, 0.0533], ["Ga", 0.9971, 0.3324, 0.0548], ["N", 0.0, 0.5, 0.0689], ["N", 0.1667, 0.8333, 0.0689], ["N", 0.0, 0.0, 0.0689], ["N", 0.1667, 0.3333, 0.0689], ["N", 0.3333, 0.6667, 0.0689], ["N", 0.3333, 0.1667, 0.0689], ["N", 0.5, 0.5, 0.0689], ["N", 0.6667, 0.8333, 0.0689], ["N", 0.5, 0.0, 0.0689], ["N", 0.6667, 0.3333, 0.0689], ["N", 0.8333, 0.6667, 0.0689], ["N", 0.8333, 0.1667, 0.0689], ["Ga", 0.0, 0.5, 0.1105], ["Ga", 0.1667, 0.8333, 0.1105], ["Ga", 0.0, 0.0, 0.1105], ["Ga", 0.1667, 0.3333, 0.1105], ["Ga", 0.3333, 0.6667, 0.1105], ["Ga", 0.3333, 0.1667, 0.1105], ["Ga", 0.5, 0.5, 0.1105], ["Ga", 0.6667, 0.8333, 0.1105], ["Ga", 0.5, 0.0, 0.1105], ["Ga", 0.6667, 0.3333, 0.1105], ["Ga", 0.8333, 0.6667, 0.1105], ["Ga", 0.8333, 0.1667, 0.1105], ["N", 0.1667, 0.6667, 0.1241], ["N", 0.3333, 1.0, 0.1241], ["N", 0.1667, 0.1667, 0.1241], ["N", 0.3333, 0.5, 0.1241], ["N", 0.5, 0.8333, 0.1241], ["N", 0.5, 0.3333, 0.1241], ["N", 0.6667, 0.6667, 0.1241], ["N", 0.8333, 1.0, 0.1241], ["N", 0.6667, 0.1667, 0.1241], ["N", 0.8333, 0.5, 0.1241], ["N", 0.0, 0.8333, 0.1241], ["N", 1.0, 0.3333, 0.1241], ["Ga", 0.1667, 0.6667, 0.1657], ["Ga", 0.3333, 1.0, 0.1657], ["Ga", 0.1667, 0.1667, 0.1657], ["Ga", 0.3333, 0.5, 0.1657], ["Ga", 0.5, 0.8333, 0.1657], ["Ga", 0.5, 0.3333, 0.1657], ["Ga", 0.6667, 0.6667, 0.1657], ["Ga", 0.8333, 1.0, 0.1657], ["Ga", 0.6667, 0.1667, 0.1657], ["Ga", 0.8333, 0.5, 0.1657], ["Ga", 0.0, 0.8333, 0.1657], ["Ga", 1.0, 0.3333, 0.1657], ["N", 0.0, 0.5, 0.1794], ["N", 0.1667, 0.8333, 0.1794], ["N", 0.0, 0.0, 0.1794], ["N", 0.1667, 0.3333, 0.1794], ["N", 0.3333, 0.6667, 0.1794], ["N", 0.3333, 0.1667, 0.1794], ["N", 0.5, 0.5, 0.1794], ["N", 0.6667, 0.8333, 0.1794], ["N", 0.5, 0.0, 0.1794], ["N", 0.6667, 0.3333, 0.1794], ["N", 0.8333, 0.6667, 0.1794], ["N", 0.8333, 0.1667, 0.1794], ["Ga", 0.0, 0.5, 0.221], ["Ga", 0.1667, 0.8333, 0.221], ["Ga", 0.0, 0.0, 0.221], ["Ga", 0.1667, 0.3333, 0.221], ["Ga", 0.3333, 0.6667, 0.221], ["Ga", 0.3333, 0.1667, 0.221], ["Ga", 0.5, 0.5, 0.221], ["Ga", 0.6667, 0.8333, 0.221], ["Ga", 0.5, 0.0, 0.221], ["Ga", 0.6667, 0.3333, 0.221], ["Ga", 0.8333, 0.6667, 0.221], ["Ga", 0.8333, 0.1667, 0.221], ["N", 0.1667, 0.6667, 0.2346], ["N", 0.3333, 1.0, 0.2346], ["N", 0.1667, 0.1667, 0.2346], ["N", 0.3333, 0.5, 0.2346], ["N", 0.5, 0.8333, 0.2346], ["N", 0.5, 0.3333, 0.2346], ["N", 0.6667, 0.6667, 0.2346], ["N", 0.8333, 1.0, 0.2346], ["N", 0.6667, 0.1667, 0.2346], ["N", 0.8333, 0.5, 0.2346], ["N", 0.0, 0.8333, 0.2346], ["N", 1.0, 0.3333, 0.2346], ["H", 0.3333, 1.0, 0.2563], ["H", 0.1667, 0.1667, 0.2563], ["H", 0.3333, 0.5, 0.2563], ["H", 0.5, 0.8333, 0.2563], ["H", 0.6667, 0.6667, 0.2563], ["H", 0.6667, 0.1667, 0.2563], ["H", 0.8333, 0.5, 0.2563], ["H", 0.0, 0.8333, 0.2563], ["H", 1.0, 0.3333, 0.2563], ["N", 0.1725, 0.8216, 0.9602], ["O", 0.4113, 0.3528, 0.7261], ["Al", 0.9858, 0.3638, 0.7214], ["Al", 0.3115, 0.4226, 0.7086], ["O", 0.3725, 0.3289, 0.8187], ["Al", 0.2206, 0.2113, 0.7954], ["Si", 0.1618, 0.6591, 0.7405], ["O", 0.7442, 0.1552, 0.8231], ["O", 0.8488, 0.9543, 0.828], ["Si", 0.0246, 0.7089, 0.6923], ["Si", 0.806, 0.9723, 0.6484], ["Si", 0.966, 0.4795, 0.8778], ["O", 0.1465, 0.7788, 0.6677], ["Al", 0.4842, 0.8804, 0.6506], ["N", 0.6181, 0.4216, 0.9123], ["Si", 0.6543, 0.6954, 0.7385], ["Al", 0.0865, 0.4406, 0.9346], ["O", 0.2874, 0.0709, 0.7247], ["O", 0.0269, 0.2549, 0.9183], ["O", 0.4558, 0.1328, 0.818], ["O", 0.6291, 0.7756, 0.8659], ["O", 0.3861, 0.3875, 0.6757], ["O", 0.3208, 0.8063, 0.9155], ["N", 0.3165, 0.7742, 0.6284], ["O", 0.1358, 0.3663, 0.6999], ["O", 0.7599, 0.0861, 0.9606], ["Si", 0.1192, 0.2147, 0.9408], ["Si", 0.1681, 0.672, 0.6477], ["O", 0.027, 0.4898, 0.7978], ["O", 0.596, 0.8449, 0.808], ["Al", 0.5188, 0.7702, 0.8915], ["Si", 0.6292, 0.0299, 0.9385], ["O", 0.626, 0.8402, 0.7257], ["O", 0.9193, 0.1724, 0.7289], ["O", 0.3252, 0.188, 0.6366], ["O", 0.642, 0.8566, 0.6364], ["O", 0.3436, 0.6964, 0.9637], ["Al", 0.6899, 0.7946, 0.833], ["Si", 0.4261, 0.0965, 0.8514], ["O", 0.2786, 0.2856, 0.9291], ["O", 0.0545, 0.127, 0.8644], ["O", 0.4607, 0.8383, 0.6855], ["O", 0.3591, 0.212, 0.7732], ["O", 0.8141, 0.9779, 0.6819], ["O", 0.1262, 0.4937, 0.7469], ["N", 0.7986, 0.3677, 0.8699], ["Al", 0.9938, 0.2291, 0.8796], ["O", 0.7976, 0.6584, 0.884], ["O", 0.1178, 0.0606, 0.8147], ["O", 0.1611, 0.1349, 0.6835], ["N", 0.063, 0.8144, 0.91], ["O", 0.521, 0.6326, 0.7591], ["Si", 0.6316, 0.5479, 0.8885], ["O", 0.6395, 0.4346, 0.7878], ["N", 0.6805, 0.1356, 0.6956], ["O", 0.8153, 0.1349, 0.8753], ["O", 0.3249, 0.0545, 0.919], ["Al", 0.75, 0.02, 0.8062], ["Si", 0.01, 0.0085, 0.8408], ["O", 0.5999, 0.9024, 0.9177], ["N", 0.1129, 0.2657, 0.7757], ["O", 0.3953, 0.5981, 0.7086], ["O", 0.3159, 0.5591, 0.7984], ["O", 0.261, 0.5158, 0.9181], ["O", 0.7527, 0.3511, 0.6371], ["N", 0.7888, 0.7098, 0.7597], ["Si", 0.658, 0.4741, 0.9468], ["O", 0.8316, 0.0422, 0.7743], ["N", 0.5707, 0.1364, 0.8689], ["O", 0.5192, 0.499, 0.9581], ["O", 0.1907, 0.5496, 0.6608], ["Si", 0.6772, 0.2666, 0.7142], ["Si", 0.7369, 0.1957, 0.8559], ["Si", 0.2548, 0.2431, 0.6592], ["Si", 0.0393, 0.6416, 0.7961], ["O", 0.0322, 0.5219, 0.9616], ["O", 0.9939, 0.5174, 0.913], ["Al", 0.1204, 0.0166, 0.7117], ["Si", 0.9668, 0.7547, 0.8798], ["Si", 0.8511, 0.5253, 0.6458], ["O", 0.7574, 0.583, 0.6303], ["O", 0.3399, 0.6919, 0.8685], ["N", 0.1543, 0.3044, 0.6424], ["N", 0.8195, 0.6086, 0.956], ["Al", 0.5483, 0.4407, 0.6976], ["O", 0.1705, 0.7436, 0.8164], ["O", 0.5604, 0.4612, 0.8594], ["O", 0.33, 0.1278, 0.9664], ["O", 0.5266, 0.6005, 0.9049], ["O", 0.8906, 0.6376, 0.8049], ["N", 0.057, 0.0526, 0.9552], ["O", 0.081, 0.6174, 0.7098], ["Al", 0.1783, 0.9895, 0.9443], ["O", 0.5555, 0.2231, 0.7395], ["O", 0.6236, 0.1674, 0.9246], ["Al", 0.2273, 0.7447, 0.8496], ["Si", 0.4012, 0.2069, 0.7398], ["O", 0.8816, 0.5831, 0.6777], ["Al", 0.1497, 0.4484, 0.7839], ["O", 0.3009, 0.9263, 0.8618], ["Al", 0.65, 0.285, 0.8946], ["O", 0.6479, 0.6492, 0.811], ["O", 0.9341, 0.3339, 0.6719], ["Al", 0.9727, 0.7958, 0.7481], ["N", 0.069, 0.4162, 0.8688], ["Al", 0.4919, 0.6668, 0.7932], ["Al", 0.4679, 0.1449, 0.9448], ["O", 0.361, 0.191, 0.8643], ["Al", 0.2529, 0.9022, 0.899], ["O", 0.9178, 0.9423, 0.6329], ["Al", 0.0026, 0.6568, 0.9392], ["O", 0.6299, 0.3478, 0.6912], ["O", 0.0287, 0.0172, 0.7453], ["N", 0.0116, 0.8282, 0.7104], ["N", 0.0116, 0.5871, 0.6293], ["O", 0.821, 0.1235, 0.636], ["Si", 0.3946, 0.3446, 0.8537], ["O", 0.6429, 0.6097, 0.7099], ["O", 0.0342, 0.6516, 0.8662], ["Si", 0.4486, 0.7582, 0.7145], ["N", 0.4762, 0.9814, 0.9597], ["Si", 0.9792, 0.1272, 0.7581], ["Si", 0.0962, 0.3824, 0.6662], ["Si", 0.7422, 0.6025, 0.79], ["Al", 0.7504, 0.2094, 0.6598], ["Al", 0.2478, 0.5113, 0.879], ["O", 0.8312, 0.3654, 0.7278], ["O", 0.9946, 0.8659, 0.855], ["O", 0.5516, 0.0494, 0.6368], ["Al", 0.3902, 0.4662, 0.9274], ["N", 0.0764, 0.7147, 0.7624], ["O", 0.3107, 0.4024, 0.8703], ["O", 0.6122, 0.3215, 0.9632], ["Si", 0.3262, 0.8207, 0.9497], ["Al", 0.7539, 0.0335, 0.7104], ["O", 0.1285, 0.3374, 0.9635], ["O", 0.3334, 0.7614, 0.7365], ["Al", 0.4953, 0.2854, 0.7997]]}, "definitions": "The barrier for holes is the channel's valence edge less the insulator's, and that for electrons is the insulator's conduction edge less the channel's. By our own rule, the glass's valence edge passes over one filled level for every 20 anions, which in oxides usually puts it 0.2 to 0.7 eV under the highest, and with nitrogen can put it further. Its conduction edge passes over up to as many empty levels that are spread over fewer than ten atoms.", "run_times": ["r²SCAN and HSE06 on the channel's crystal (4 atoms): 11 s on 16 vCPUs (Intel Xeon).", "melt, quench and vibrations of the glass with PET-MAD, 6 runs (124 atoms): 2,225 to 3,241 s each on 4 vCPUs (AMD EPYC).", "r²SCAN relaxation of the glass in the DFT code, 6 runs (124 atoms): 115 to 308 s each on 16 vCPUs (AMD EPYC, Intel Xeon).", "levels of the glass in the DFT code, once with HSE06 and twice with dielectric-dependent PBE0, 6 runs (124 atoms): 202 to 381 s each on 16 vCPUs (AMD EPYC, Intel Xeon).", "melt and quench of the insulator on the channel with PET-MAD, 10 runs (306 atoms): 886 to 4,164 s each on 16 vCPUs (AMD EPYC, Intel Xeon).", "r²SCAN relaxation of the stack in the DFT code, 10 runs (396 atoms): 277 to 1,438 s each on 16 vCPUs (AMD EPYC, Intel Xeon)."]}